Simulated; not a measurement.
{"formula": "Sc2Ga3", "space_group": "Cmcm", "property": "plasma frequency and Fermi velocity", "method": {"name": "r²SCAN", "program": "The DFT code and BoltzTraP2 26.3.1", "known_error": "In our tests on 28 metals, its plasma frequencies missed the measured ones by 13% in the median and were mostly too high, most of all in the magnets Fe and FeSn, at 1.7 and 2.6 times the measured."}, "notes": ["BoltzTraP2 interpolated the bands from 527 irreducible k-points. The sums over the Fermi surface are at 300 K, without spin–orbit coupling. The plasma frequency is Drude's, unscreened. All electrons are taken to have one mean free path λ, which isn't calculated. Correlations that make electrons heavier are left out.", "These are the figures of the magnetic order that is given, and can change much with that order.", "The remaining notes are on the crystal's structure and ground state.", "r²SCAN can give a metal moments that are too large, or that the real one lacks, and can choose the wrong order."], "caution": "The crystal's structure or ground state is in some doubt; see the notes after the results.", "structure": {"cell": {"a": 3.424, "b": 25.554, "c": 4.181}, "sites": [["Sc", "4c", 0, 0.0731, 0.25], ["Sc", "4c", 0, 0.7888, 0.25], ["Ga", "4c", 0, 0.3797, 0.25], ["Ga", "4c", 0, 0.4756, 0.25], ["Ga", "4c", 0, 0.6758, 0.25]], "relaxed_in": "r²SCAN", "starting_structure": "a calculated one from the Alexandria database"}, "values": {"plasma_frequency_eV": 3.99, "rms_fermi_velocity_1e5_m_per_s": 4.99, "resistivity_times_mean_free_path_1e-16_ohm_m2": 16.4, "lowest_plasma_frequency_eV": 2.7, "highest_plasma_frequency_eV": 5.23, "resistivity_times_mean_free_path_along_best_axis_1e-16_ohm_m2": 10.3, "resistivity_times_mean_free_path_along_worst_axis_1e-16_ohm_m2": 33.8, "spin_polarisation_of_current_percent": 18}, "ground_state": {"method": "r²SCAN", "program": "dft", "energy_above_hull_meV_per_atom": 29, "magnetic_order": "ferromagnetic"}, "notes_on_the_results": {"notes": ["The plasma frequency is 5.23 eV along a, 3.63 along c and 2.70 along b, with a root mean square of 3.99.", "The resistivity times λ is 10.3 × 10⁻¹⁶ Ω m² along a, 17.7 along c and 33.8 along b, with a harmonic mean of 16.4.", "The mean plasma frequency is 3.06 eV for the majority spin and 2.56 eV for the minority spin, which add in squares. In these sums the two spins have 0.27 and 0.18 states per eV and atom, with root-mean-square velocities of 4.90 and 5.11 × 10⁵ m/s. With one relaxation time, the current's spin polarisation is 18%, in favour of the majority spin.", "The remaining notes are on the crystal's structure and ground state.", "Another structure of this formula, one from OQMD in space group Fdd2, lies 11 meV per atom below the crystal."]}, "run_times": {"this_property": ["r²SCAN single point with band energies, 5 runs (10 atoms, 720 k-points, spin-polarised): from 25 s (bands at 96 k-points) to 47 s (bands at 527 k-points) on 16 vCPUs (AMD EPYC), summing to 3.1 min.", "BoltzTraP2, band interpolation and Boltzmann transport, 3 runs (10 atoms, 15 bands): from 7 s (239 irreducible k-points) to 10 s (527 irreducible k-points) on 4 vCPUs (AMD EPYC), summing to 25 s.", "Together these used 52 vCPU-minutes."]}}